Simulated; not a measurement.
{"formula": "Cs2SnBr6", "space_group": "Fm-3m", "property": "the gap in a hybrid that is tuned to an exact condition in this crystal", "method": {"name": "an optimally tuned hybrid, starting from the crystal as relaxed in r²SCAN+rVV10", "program": "Our DFT code; Quantum ESPRESSO 7.5 and the patched development version 8.0dev_s227 for the tuning; Wannier90 4.0.3", "run_in": "an optimally tuned hybrid with spin–orbit coupling", "in_general": "It is a PBE-based variant of Wing et al.'s hybrid (arXiv:2012.03278). Exact exchange has a share 1/ε∞ at long range. At short range it is tuned until removing an electron from a valence Wannier function costs its level's depth. Elements beyond Ni bring spin–orbit coupling. On 16 simple solids' measured cells, ours missed measured gaps by 0.13 eV on average, 0.4 at worst, allowing for omitted zero-point motion. Quantum ESPRESSO gives the energies, Wannier90 the function, pydefect the images' term and our DFT code the bands. Our own scripts find the share and the function's level and spread, and take spin–orbit coupling and off-mesh edges from a simpler hybrid.", "caveats": ["With r²SCAN's permittivity in place of a hybrid's, this version's gaps lay 0.1 eV under the published method's on average in 16 solids, and 0.3 eV under at most."]}, "notes": ["The crystal as relaxed in r²SCAN+rVV10 was calculated, with no atom moved, in a hybrid based on PBE whose share of exact exchange changes smoothly with the distance between electrons, from one value to another, and is half-way at 1.3 Å. That distance, set by a range parameter of 0.2 per bohr, is held fixed. Quantum ESPRESSO and Wannier90 tuned the share, and our DFT code gave the bands."], "values": {"band_gap_by_the_optimally_tuned_hybrid_in_eV": 3.62, "excess_of_the_least_direct_gap_over_the_band_gap_by_the_optimally_tuned_hybrid_in_eV": 0, "tuned_share_of_exact_exchange_at_short_range_in_%": 40.7, "spread_of_the_Wannier_function_that_it's_tuned_on_in_Å²": 2.72}, "structure": {"cell": {"a": 10.778}, "sites": [["Cs", "8c", 0.25, 0.25, 0.25], ["Sn", "4a", 0, 0, 0], ["Br", "24e", 0.2434, 0, 0]], "relaxed_in": "r²SCAN+rVV10", "starting_structure": "a calculated one from the Materials Project"}, "notes_on_the_results": {"notes": ["At long range the share is 29.6%, the inverse of the electronic permittivity, which by perturbation theory in r²SCAN is 3.38.", "The share at short range was tuned on a Wannier function of the topmost isolated valence bands (14 per formula unit). Of the functions nearest to Br, which make up 83% of the levels near the valence top, it had the highest mean level in a first trial. Its centre is at Br, and its spread is 2.72 Å².", "In exact theory, taking an electron out of the highest filled level costs just that level's depth. A solid's bands are too spread out to show whether a hybrid obeys this, so it is asked of the function. In a cell of 36 atoms, with 0.57 eV added for the hole's periodic images, taking the electron out cost 0.19 eV more than the depth at a share of 32%, and 0.05 eV less than the depth at a share of 43%. A straight line through those gives the tuned share, 40.7%. An error of a tenth in the images' term would move that by 2.6 points.", "Band gap in the tuned hybrid, with spin–orbit coupling: 3.62 eV, direct, at Γ. Without the coupling the band gap is 3.74 eV."]}, "run_times": {"this_calculation": ["Our DFT code, r²SCAN DFPT permittivity and Born charges with their ground state (9 atoms, 4×4×4 k-mesh, further k-points of its own for the field's response): 35 s on 4 vCPUs (AMD EPYC).", "pydefect, image-charge correction: 3 s on 4 vCPUs (AMD EPYC).", "Our DFT code, PBE-based global hybrid single point with band energies (9 atoms, 3×3×3 k-mesh, bands at 3 k-points): 41 s on 16 vCPUs (Intel Xeon).", "Our DFT code, range-separated hybrid single point (9 atoms, 3×3×3 k-mesh): 17 s on 16 vCPUs (Intel Xeon).", "Our DFT code, r²SCAN+SOC single point with band energies (9 atoms, 3×3×3 k-mesh, with a search for the band edges over many further k-points): 5 s on 16 vCPUs (AMD EPYC).", "Our DFT code, PBE-based global hybrid+SOC single point (9 atoms, 3×3×3 k-mesh): 90 s on 16 vCPUs (Intel Xeon)."]}}